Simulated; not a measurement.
{"formula": "Al3O3N", "space_group": "R-3m", "property": "dielectric response", "method": {"name": "r²SCAN perturbation theory, at 0 K", "program": "dft", "known_error": "In our tests against measurements, in r²SCAN, electronic permittivities of main-group and closed-shell compounds were typically 4% too high (65 crystals), and static ones under 20 were 4% off (85, mostly measured at room temperature)."}, "notes": ["The indices and the reflectance, at normal incidence, hold well below the gap and above the vibrations, and the polarisability is by Clausius and Mossotti's relation. A single permittivity is a mean over directions, and the single index and the reflectance follow from the mean electronic permittivity. The principal indices are listed lowest first, and the birefringence is their spread.", "Tensors have x along a and y in the plane of a and b, and a Born tensor is that of the atom at its site's listed position, with a row for each direction of the field. An element's sites are numbered in the structure's order.", "The listed frequencies are harmonic, at Γ and transverse, with each degenerate set given once. Stability away from Γ wasn't calculated.", "The remaining notes are on the crystal's structure and ground state.", "The gap in r²SCAN is typically 20 to 30% too narrow, by our tests."], "values": {"static_permittivity": 9.98, "electronic_permittivity": 3.38, "ionic_permittivity": 6.6, "refractive_index": 1.84, "principal_refractive_indices": [1.833, 1.833, 1.849], "birefringence": 0.016, "reflectance_below_the_gap": 0.087, "electronic_polarisability_Å3_per_formula_unit": 6.71, "static_permittivity_tensor": [[10.2, 0, 0], [0, 10.2, 0], [0, 0, 9.55]], "electronic_permittivity_tensor": [[3.36, 0, 0], [0, 3.36, 0], [0, 0, 3.42]], "born_charges_e": [{"site": "Al1", "mean": 2.96, "tensor": [[2.84, 0, 0], [0, 2.84, 0], [0, 0, 3.18]]}, {"site": "Al2", "mean": 2.88, "tensor": [[2.91, 0, 0], [0, 2.91, 0], [0, 0, 2.81]]}, {"site": "Al3", "mean": 2.85, "tensor": [[2.62, 0, 0], [0, 3.1, -0.09], [0, 0.01, 2.84]]}, {"site": "O", "mean": -2.1, "tensor": [[-2.18, 0.09, 0.25], [0.09, -2.08, -0.14], [0.24, -0.14, -2.05]]}, {"site": "N", "mean": -2.32, "tensor": [[-2.22, 0, 0], [0, -2.22, 0], [0, 0, -2.52]]}], "infrared_active_frequencies_cm-1": [261, 334, 350, 371, 455, 455, 535, 605, 615, 645, 665, 709, 712, 879], "permittivity_that_each_adds": [0.26, 0.07, 0.01, 0.97, 1.41, 1.68, 0.77, 0.0, 0.91, 0.0, 0.07, 0.17, 0.14, 0.15], "other_optical_frequencies_cm-1": [231, 341, 342, 379, 383, 411, 450, 593, 596, 705, 713, 882], "highest_polar_longitudinal_frequency_cm-1": 999}, "structure": {"cell": {"a": 5.617, "c": 13.954}, "sites": [["Al", "3a", 0, 0, 0], ["Al", "6c", 0, 0, 0.3675], ["Al", "9d", 0.5, 0, 0.5], ["O", "18h", 0.1579, 0.8421, 0.0826], ["N", "6c", 0, 0, 0.2376]], "relaxed_in": "r²SCAN", "starting_structure": "a calculated one from the Materials Project"}, "ground_state": {"method": "r²SCAN", "program": "dft", "energy_above_hull_meV_per_atom": 57, "magnetic_order": "none"}, "notes_on_the_results": {"notes": ["Of the 6.60 that the ions add to the mean permittivity, 1.68 comes from the vibration at 455 cm⁻¹ (kinetic energy 61% O and 39% Al), 1.41 from that at 455 cm⁻¹ (73% O and 26% Al) and 0.97 from that at 371 cm⁻¹ (85% Al). The lowest vibration that adds 0.1 or more is at 261 cm⁻¹ (86% Al), and adds 0.26. The polar vibrations' mean frequency, weighted by what each adds and taken over inverse squares, is 451 cm⁻¹.", "The lowest optical vibration's kinetic energy is 97% Al, and the highest one's 77% N and 16% O.", "The structure's symmetry forbids piezoelectricity."]}, "run_times": {"this_property": ["r²SCAN DFPT Γ-point phonons, permittivity and Born charges with their ground state (14 atoms, 4×4×4 k-mesh, further k-points of its own for the field's response): 13 s on 16 vCPUs (AMD EPYC)."]}}